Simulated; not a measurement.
{"material": "amorphous Al₇₅La₁₈Hf₇ oxide", "nominal_atomic_percent": {"Al": 29.59, "Hf": 2.76, "La": 7.1, "O": 60.55}, "how_its_cells_were_made": "The learned potential PET-MAD-S 1.6 cooled 6 melts of about 98 atoms (starting temperature 3100 to 3600 K) at 69 to 79 K/ps, with its pressure corrected to DFT's, to 45% of their starting temperature, and then to 300 K in a few ps. VASP, in r²SCAN+rVV10 without spin, then relaxed each glass's atoms and volume at 0 K. Springs kept the hot anions from pairing. So fast a quench leaves more disorder than a real glass has, and the composition may really crystallise or unmix.", "cell": "Number 6 of 6. One cell's values scatter about the glass's.", "atoms_in_the_cell": {"Al": 29, "Hf": 2, "La": 7, "O": 58}, "structure": {"method": "A learned potential's quench, last relaxed in r²SCAN+rVV10 by our DFT code.", "cubic_cell_side_angstrom": 10.424, "positions_angstrom": {"Al": [[9.79, 9.82, 9.88], [5.24, 5.38, 9.98], [0.25, 9.65, 3.03], [8.83, 1.1, 7.39], [7.54, 3.73, 8.34], [3.37, 0.4, 5.34], [6.12, 1.98, 2.71], [4.8, 8.28, 0.96], [1.34, 2.57, 6.69], [5.43, 8.71, 3.89], [9.42, 2.27, 4.57], [8.79, 8.57, 7.1], [2.48, 6.35, 9.52], [1.36, 2.16, 3.38], [9.16, 1.41, 1.65], [7.03, 6.24, 6.35], [9.06, 7.27, 4.05], [3.48, 0.43, 2.58], [9.94, 2.49, 9.3], [6.22, 7.63, 8.62], [7.74, 0.14, 4.64], [3.74, 3.42, 4.05], [5.87, 9.56, 6.63], [2.08, 8.81, 0.82], [7.84, 9.04, 1.8], [4.46, 2.14, 7.25], [1.12, 8.24, 5.64], [8.93, 4.6, 2.83], [0.49, 4.73, 10.35]], "Hf": [[5.58, 5.48, 2.91], [6.66, 3.35, 5.43]], "La": [[3.2, 3.21, 0.36], [10.32, 5.64, 7.05], [1.64, 5.94, 2.92], [3.65, 5.74, 6.44], [6.19, 0.85, 10.01], [8.36, 6.33, 0.2], [2.76, 9.6, 8.21]], "O": [[0.7, 2.55, 5.02], [4.83, 0.5, 6.41], [1.11, 9.47, 9.93], [8.39, 7.5, 2.46], [3.72, 5.25, 3.96], [0.65, 6.16, 9.26], [2.78, 7.39, 8.01], [8.6, 8.72, 0.11], [9.94, 4.98, 1.39], [1.55, 0.48, 2.71], [10.09, 2.47, 2.71], [6.28, 5.42, 4.95], [3.55, 9.72, 1.2], [5.69, 6.41, 7.5], [3.15, 1.68, 4.1], [2.05, 5.31, 0.63], [5.47, 3.44, 3.44], [4.68, 1.54, 1.77], [6.74, 4.62, 9.6], [5.07, 7.51, 2.61], [4.12, 9.87, 3.9], [1.74, 6.66, 5.32], [7.39, 5.14, 2.14], [6.22, 9.41, 0.99], [9.34, 4.21, 9.15], [7.04, 9.4, 3.52], [2.73, 1.52, 6.81], [10.34, 8.5, 4.34], [8.28, 7.33, 5.66], [3.76, 5.08, 9.09], [0.05, 1.87, 7.69], [5.6, 9.25, 8.36], [7.6, 9.93, 6.34], [9.2, 9.99, 8.2], [1.14, 8.29, 2.15], [3.23, 7.61, 0.18], [8.26, 3.53, 4.07], [2.35, 3.48, 2.75], [0.05, 8.06, 7.0], [9.27, 10.13, 2.06], [9.43, 0.5, 4.39], [8.11, 2.03, 8.75], [7.91, 7.44, 8.16], [7.89, 4.71, 6.84], [6.13, 2.89, 7.41], [1.02, 3.07, 10.05], [8.36, 2.1, 6.04], [6.56, 1.42, 4.33], [5.78, 7.09, 10.24], [7.44, 1.78, 1.57], [1.68, 4.24, 7.0], [5.47, 8.25, 5.57], [9.72, 1.11, 0.02], [9.83, 5.68, 3.95], [4.39, 3.33, 5.78], [4.27, 1.69, 9.03], [4.78, 4.86, 1.17], [2.23, 9.56, 5.87]]}}, "density": {"method": "The volume that VASP's r²SCAN+rVV10 gave after the learned potential's quench.", "known_error": "It was 4% from the measured density (root mean square) in 45 oxide glasses and dense films.", "g_per_cm3": 4.46}, "thermal_conductivity": {"method": "Calculated by the harmonic theory of Allen and Feldman, in r²SCAN+rVV10 without spin, by our plane-wave PAW DFT code. That relaxed the cell's atoms again at its volume, to 0.003 eV/Å, and found its force constants by perturbation theory, at 500 eV and Γ. They were interpolated to 4×4×4 wavevectors, with the long-ranged forces of the Born charges. A mode's diffusivity sums its couplings to the others by the heat flux, and we gave that sum's delta function a Gaussian's standard deviation of 1.4 meV, which is four spacings of the lower half of the modes. The modes have Bose–Einstein statistics, and the structure is frozen at every temperature. Anharmonicity, the long free paths of sound waves, any electrons' heat and a film's interfaces are left out.", "known_error": "It usually reads low, and it failed its check on films. For about 55 bulk oxide glasses at room temperature, it gave a median 0.8 of the measured value, and 0.65 to 1.1 for eight in ten. About a quarter of those were measured as diffusivities, which we multiplied by our own heat capacities. For 19 oxide and nitride films the median was 0.8 too, but that range was 0.5 to 1.6, and it predicted the changes between one laboratory's films no better than assuming none. In–Zn and In–Ga–Zn oxides read 0.45 to 0.75, and no oxide of Hf or Zr could be checked. Other temperatures are nearly unchecked, and the cold values can be much lower still, as Si₃N₄'s was at 100 K.", "at_300_k_w_per_m_k": 1.07, "along_x_y_and_z_at_300_k_w_per_m_k": [1.12, 1.01, 1.09], "by_temperature_w_per_m_k": {"100 K": 0.432, "150 K": 0.662, "200 K": 0.84, "250 K": 0.974, "300 K": 1.07, "400 K": 1.2, "500 K": 1.27, "600 K": 1.32}}, "dielectric_response": {"method": "Perturbation theory in r²SCAN+rVV10 by our DFT code, on a shifted 2×2×2 mesh, with the ions' part from the harmonic modes at Γ. One soft mode can dominate that part in a cell.", "known_error": "These weren't themselves checked against measurements. In 356 oxide cells both constants were a median 2% above those of a method in VASP, whose static constant erred by about 25% against measured oxides. That one was 1.6 to 1.8 times too high for five of nine films with much La or Zr, and only 0.4 to 0.6 of the four highest measured constants, those of Nb₂O₅, SrTa₂O₆, LaLuO₃ and a bismuth borate.", "electronic_dielectric_constant": 3.26, "static_dielectric_constant": 13.4, "mean_born_charges_e": {"Al": 2.76, "Hf": 4.64, "La": 3.99, "O": -2.02}}, "run_times": ["r²SCAN+rVV10 relaxation, perturbation theory with a field and Allen–Feldman sums in our DFT code (96 atoms): 512 s on 16 vCPUs (AMD EPYC)."]}